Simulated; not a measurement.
{"formula": "YAcO2S", "space_group": "P4mm", "property": "Bader charges", "method": {"name": "r²SCAN, with Bader's analysis of the density", "program": "our DFT code", "known_error": "In our tests on over 100 crystals, our DFT code's and VASP's mean charges of an element differed by 0.01 e in the median, and by about 0.3 e at most, in perchlorates, where our DFT code's match a calculation with all the electrons."}, "notes": ["A Bader charge is not an oxidation state: in a salt it's usually smaller, and in an alloy it also counts how the atoms share the space.", "Our own script averages the atoms' charges, and gives any maximum of the density on a bond between two like atoms of a non-metal or metalloid to those atoms.", "The values leave out spin–orbit coupling.", "The remaining notes are on the crystal's structure and ground state.", "The gap in r²SCAN is typically 20 to 30% too narrow, by our tests.", "With spin–orbit coupling a gap in r²SCAN is usually too narrow, so it needn't be nearer the real one than the gap without."], "structure": {"cell": {"a": 4.155, "c": 6.226}, "sites": [["Y", "1a", 0, 0, 0], ["Ac", "1b", 0.5, 0.5, 0.3578], ["O", "2c", 0.5, 0, 0.1261], ["S", "1a", 0, 0, 0.5695]], "relaxed_in": "r²SCAN", "starting_structure": "a calculated one from the Alexandria database"}, "values": {"mean_charges_e": {"Y": 2.16, "Ac": 2.2, "O": -1.45, "S": -1.46}, "mean_basin_volumes_Å3": {"Y": 14.5, "Ac": 23.3, "O": 16.4, "S": 36.4}}, "ground_state": {"method": "r²SCAN", "program": "our DFT code", "energy_above_hull_meV_per_atom": 42, "magnetic_order": "none"}, "run_times": {"this_property": ["Our DFT code, r²SCAN single point with Bader charges (5 atoms, 384 k-points): 13 s on 4 vCPUs (Intel Xeon)."]}}